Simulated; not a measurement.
{"formula": "C40H24CuN6O6", "space_group": "P-1", "property": "relaxed structure and formation energy", "method": {"name": "r²SCAN+rVV10", "program": "dft", "known_error": "On molecular and organic crystals with hydrogen in our tests, none with a Hubbard U, it put 14 formation energies 0.1 eV per atom below their measured enthalpies, and made volumes 5% too small, on average. Its competing phases and elements may have used any of our builds. Put on one zero, their energies agreed within 0.13 meV per atom in nine of ten, but about one magnetic run in fifty ended in another state."}, "notes": ["The hull is built from a list of measured and predicted phases of these elements, in the same method. Most of those were relaxed by a learned potential and then loosely by DFT, which in a few left the potential's cell as it was.", "In our tests the cohesive energies of 22 transition metals missed by 0.4 eV per atom on average, and a compound carries its elements' errors in proportion.", "The formation energy leaves out zero-point energy, which matters with so much hydrogen.", "An organic compound can lie far above the hull and still keep, since its bonds change only over high barriers.", "The groups are judged by their atoms' distances, and leave out bonds to metals.", "A label such as N1 counts that element's sites, in the structure's order.", "The formation energy is relative to N₂ molecules, H₂ molecules, fcc Cu, graphite and O₂ molecules.", "Our list of phases has no other structure of this formula, so none was compared.", "Without a U, the gap in r²SCAN+rVV10 of a compound with moments on an open d shell can be several times too narrow.", "r²SCAN+rVV10 can choose the wrong magnetic order, or give one to a crystal that really has none."], "caution": "Some of these results are doubtful; see the notes after them.", "structure": {"cell": {"a": 8.708, "b": 9.755, "c": 11.667, "alpha": 108.64, "beta": 96.82, "gamma": 115.21}, "sites": [["N", "2i", 0.011, 0.9496, 0.8214], ["N", "2i", 0.1896, 0.2409, 0.0557], ["N", "2i", 0.3795, 0.9402, 0.0939], ["H", "2i", -0.0007, 0.2945, -0.0066], ["H", "2i", 0.01, 0.8486, 0.4736], ["H", "2i", 0.0562, 0.6047, 0.6519], ["H", "2i", 0.1067, 0.8145, 0.2505], ["H", "2i", 0.219, 0.5926, 0.049], ["H", "2i", 0.2516, 0.109, 0.2383], ["H", "2i", 0.2596, 0.4902, 0.4469], ["H", "2i", 0.2745, 0.0039, 0.8641], ["H", "2i", 0.2831, 0.9408, 0.643], ["H", "2i", 0.3971, 0.2086, 0.1235], ["H", "2i", 0.4197, 0.9079, 0.3463], ["H", "2i", 0.4639, 0.2993, 0.846], ["Cu", "1a", 0, 0, 0], ["C", "2i", 0.0037, 0.5991, 0.2934], ["C", "2i", 0.0104, 0.8765, 0.5711], ["C", "2i", 0.0489, 0.5068, 0.348], ["C", "2i", 0.1401, 0.3467, 0.0362], ["C", "2i", 0.1361, 0.1019, 0.2677], ["C", "2i", 0.1406, 0.7435, 0.2932], ["C", "2i", 0.1439, 0.1411, 0.3954], ["C", "2i", 0.1585, 0.964, 0.7892], ["C", "2i", 0.1618, 0.9287, 0.6647], ["C", "2i", 0.1759, 0.4483, 0.7552], ["C", "2i", 0.2249, 0.5596, 0.4029], ["C", "2i", 0.2617, 0.5118, 0.0697], ["C", "2i", 0.3087, 0.196, 0.4806], ["C", "2i", 0.3167, 0.7963, 0.3478], ["C", "2i", 0.3298, 0.4865, 0.7956], ["C", "2i", 0.3605, 0.2968, 0.1107], ["C", "2i", 0.3615, 0.7055, 0.404], ["C", "2i", 0.4391, 0.5719, 0.1276], ["C", "2i", 0.4597, 0.2403, 0.5362], ["C", "2i", 0.4912, 0.463, 0.1498], ["O", "2i", 0.2341, 0.9226, 0.0372], ["O", "2i", 0.4341, 0.8458, 0.0398], ["O", "2i", 0.4647, 0.0517, 0.2036]], "relaxed_in": "r²SCAN+rVV10", "before_relaxation": {"source": "a measured one from the Crystallography Open Database", "space_group": "P-1", "cell": {"a": 8.728, "b": 10.018, "c": 11.893, "alpha": 107.99, "beta": 97.11, "gamma": 115.54}, "sites": [["N", "2i", 0.0109, 0.95, 0.8239], ["N", "2i", 0.1855, 0.2374, 0.0528], ["N", "2i", 0.3752, 0.9422, 0.0991], ["H", "2i", 0.0102, 0.3011, 0.0031], ["H", "2i", 0.0105, 0.8506, 0.4942], ["H", "2i", 0.0447, 0.589, 0.6587], ["H", "2i", 0.113, 0.8074, 0.2624], ["H", "2i", 0.21, 0.5725, 0.0599], ["H", "2i", 0.241, 0.1145, 0.2437], ["H", "2i", 0.2512, 0.4984, 0.4359], ["H", "2i", 0.2634, 0.0011, 0.8544], ["H", "2i", 0.2675, 0.9403, 0.6509], ["H", "2i", 0.3983, 0.2237, 0.1136], ["H", "2i", 0.4092, 0.8944, 0.3562], ["H", "2i", 0.4875, 0.324, 0.8457], ["Cu", "1a", 0, 0, 0], ["C", "2i", 0.0042, 0.6022, 0.2939], ["C", "2i", 0.0099, 0.8751, 0.5779], ["C", "2i", 0.0471, 0.5096, 0.3449], ["C", "2i", 0.1332, 0.3411, 0.0386], ["C", "2i", 0.1366, 0.1031, 0.2659], ["C", "2i", 0.1409, 0.7449, 0.2981], ["C", "2i", 0.144, 0.142, 0.3899], ["C", "2i", 0.1585, 0.9647, 0.7918], ["C", "2i", 0.1614, 0.9285, 0.6707], ["C", "2i", 0.1787, 0.4471, 0.7582], ["C", "2i", 0.2231, 0.5613, 0.4008], ["C", "2i", 0.2512, 0.5035, 0.0735], ["C", "2i", 0.311, 0.1974, 0.4759], ["C", "2i", 0.3172, 0.7966, 0.3536], ["C", "2i", 0.3307, 0.4872, 0.8], ["C", "2i", 0.3598, 0.2962, 0.1044], ["C", "2i", 0.3596, 0.7053, 0.4058], ["C", "2i", 0.4296, 0.5643, 0.1283], ["C", "2i", 0.4588, 0.2406, 0.5323], ["C", "2i", 0.4861, 0.4592, 0.1449], ["O", "2i", 0.2389, 0.9351, 0.0396], ["O", "2i", 0.4167, 0.8392, 0.0519], ["O", "2i", 0.4647, 0.0535, 0.2036]]}}, "values": {"formation_energy_eV_per_atom": 0.087, "energy_above_hull_meV_per_atom": 427, "cohesive_energy_eV_per_atom": 5.3, "band_gap_eV": 1.65, "gap_is_direct": false, "least_direct_gap_eV": 1.73, "density_g_per_cm3": 1.53, "volume_Å3_per_atom": 10.53, "magnetic_order": "ferromagnetic", "kind_of_order_is_decided_in_this_method": false, "net_moment_μB_per_formula_unit": 1.0, "covalent_groups_of_non_metals_per_formula_unit": {"C20H12N2": 2, "NO3": 2}, "dimensions_of_bonding": 1, "is_polar": false, "nearest_neighbours_Å": {"H–C": 1.08, "C–C": 1.21, "N–O": 1.24, "N–C": 1.33, "N–Cu": 2.01}, "neighbours": {"N1 and N2": "2 C at 1.33 to 1.34 Å (119 to 120° apart) and 1 Cu at 2.01 to 2.03 Å", "N3": "3 O (1 at 1.24, 1 at 1.25 and 1 at 1.27 Å)", "H1, H2, H3, H4, H5, H6, H7, H8, H9, H10, H11 and H12": "1 C at 1.08 Å", "Cu": "4 N (2 at 2.01 and 2 at 2.03 Å) and 2 O at 2.49 Å [CuN₄O₂ octahedron, uneven bonds]", "C1, C7, C17 and C20": "3 C at 1.40 to 1.41 Å", "C2, C3, C6, C9, C11, C12, C14 and C18": "1 H at 1.08 Å and 2 C at 1.38 to 1.41 Å (C–C–C 119 to 121°)", "C4, C5, C8 and C16": "1 H at 1.08 Å, 1 N at 1.33 to 1.34 Å and 1 C at 1.38 to 1.40 Å (N–C–C 121 to 123°)", "C10, C13, C15 and C19": "2 C (1 at 1.21 and 1 at 1.41 Å) (169 to 179° apart)", "O1": "1 N at 1.27 Å and 1 Cu at 2.49 Å (N–O–Cu 157°)", "O2 and O3": "1 N at 1.24 to 1.25 Å"}, "lowest_mixture_of_other_formulas": [{"formula": "C", "share_of_atoms": 0.5}, {"formula": "NH3·H2O", "space_group": "Pbca", "share_of_atoms": 0.273, "formation_energy_eV_per_atom": -0.675}, {"formula": "NH4CH2O2N", "space_group": "Ibam", "share_of_atoms": 0.214, "formation_energy_eV_per_atom": -0.731, "structure_is_from": "the Materials Project"}, {"formula": "Cu", "share_of_atoms": 0.013}], "energy_above_that_mixture_meV_per_atom": 427}, "measured": ["Measured at 173 K: a = 8.728 Å, b = 10.018 Å, c = 11.893 Å, α = 107.99°, β = 97.11° and γ = 115.54° (Inorganic Chemistry, 2005; COD 4309175). The relaxed volume is 4.7% smaller. In the measured cell, the relaxed fractional coordinates put every atom within 0.27 Å of its measured place."], "notes_on_the_results": {"notes": ["DFT reaches this structure both by itself and after a learned potential has taken the relaxation's first steps. No distortion of lower symmetry was looked for, except any that an order of spins or orbitals brings, so the crystal may be unstable against one.", "The strongest bonds, judged by their lengths, form chains, and the shortest contact between those is H–O at 2.22 Å. Between atoms other than H it is N–O at 3.04 Å.", "The magnetic order is undecided, since the lowest states are too close to rank with confidence. The spins lie 8.7 Å or more apart and hardly couple, so they would be paramagnetic at all but the lowest temperatures.", "The band gap runs from the top of the valence bands at the zone-boundary point k = (0.5, 0, −0.5) in the majority spin to the bottom of the conduction bands at the zone-boundary point k = (0.5, 0, 0) in the other. At their nearest, the two edges' k-points lie 0.30 Å⁻¹ apart. The least direct gap within one spin lies at the zone-boundary point k = (0.5, 0, 0). Here k is in the reciprocal axes of the conventional cell."]}, "run_times": {"relaxation_and_ground_state": ["The learned potential PET-MAD, first guess at the structure, which DFT may not use (77 atoms): 62 s on 4 vCPUs (AMD EPYC).", "r²SCAN+rVV10 single point, 15 runs: from 7 s (77 atoms, 8 k-points, light settings) to 22 s (154 atoms, 6 k-points, spin-polarised, light settings) on 16 vCPUs (AMD EPYC), summing to 3.9 min.", "r²SCAN+rVV10 relaxation, 6 runs (spin-polarised): from 20 s (77 atoms, 12 k-points, 2 steps) to 1.9 min (154 atoms, 30 k-points, 2 steps) on 16 vCPUs (AMD EPYC), summing to 6.1 min.", "r²SCAN+rVV10 single point with band energies, 3 runs (77 atoms, 60 k-points, spin-polarised): from 74 s (bands at 15 k-points) to 1.9 min (bands at 67 k-points) on 16 vCPUs (AMD EPYC), summing to 4.9 min.", "Together these used 4.0 vCPU-hours."]}}